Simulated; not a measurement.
{"formula": "Pt4SnGe", "space_group": "C2/c", "property": "electric field gradients and quadrupole couplings", "method": {"name": "r²SCAN", "program": "dft", "known_error": "These runs use's own PAW data, which differ from the ground state's."}, "notes": ["The gradients are for atoms at rest. Vzz is the tensor's principal value of largest size. A coupling is the size of eQVzz/h, for the isotope's tabulated quadrupole moment Q (Stone, IAEA, INDC(NDS)-0833, 2021). A site's number counts its element's sites in the structure's order.", "Spin–orbit coupling is left out, which can move the gradients at and beside Pt and Sn. In our tests it moved some heavy elements' by next to nothing, and Bi's in Bi₂Se₃ by over half."], "caution": "Some of these results are doubtful; see the notes after them.", "structure": {"cell": {"a": 14.437, "b": 4.166, "c": 7.096, "beta": 99.24}, "sites": [["Pt", "8f", 0.0787, 0.2046, 0.9407], ["Pt", "8f", 0.1911, 0.2634, 0.6466], ["Sn", "4e", 0, 0.2979, 0.25], ["Ge", "4c", 0.25, 0.25, 0]], "relaxed_in": "r²SCAN", "starting_structure": "a calculated one from the Alexandria database"}, "values": {"sites": {"Pt1": {"Vzz_1e21_V_per_m2": -6.41, "asymmetry": 0.41, "Vzz_axis": "at 74° to its shortest bond (to Ge)"}, "Pt2": {"Vzz_1e21_V_per_m2": 4.07, "asymmetry": 0.54, "Vzz_axis": "at 47° to its shortest bond (to Ge)"}, "Sn": {"Vzz_1e21_V_per_m2": 21.8, "asymmetry": 0.19}, "Ge": {"Vzz_1e21_V_per_m2": 3.75, "asymmetry": 0.99, "isotope": "73Ge", "quadrupole_coupling_size_MHz": 17.8, "highest_NQR_line_MHz": 2.71}}}, "ground_state": {"method": "r²SCAN", "program": "dft", "energy_above_hull_meV_per_atom": 89, "magnetic_order": "none"}, "notes_on_the_results": {"notes": ["At Pt2, a coarser mesh of k-points changes the gradient by 5%.", "By Löwdin's projections in the DFT code, Pt1's d orbitals hold 9.09 electrons, and dxy + dx²−y² − (dxz + dyz)/2 − dz² is 0.00, with z along the axis of Vzz; Pt2's d orbitals hold 9.04 electrons, and dxy + dx²−y² − (dxz + dyz)/2 − dz² is +0.02, with z along the axis of Vzz. These counts move charge from anions to cations, so they compare only between sites with like neighbours, and to about 0.03 electron. A positive imbalance makes Vzz more positive, but uneven p orbitals, which aren't counted, often outweigh it.", "The gradient at Pt1 and Pt2 is what is left of large parts that cancel.", "At Sn and Ge, a coarser mesh of k-points may change the gradient by up to a quarter, or by 0.04 × 10²¹ V/m² where it is small.", "We haven't compared a gradient at Pt1 and Pt2 with measurement, so the known error doesn't cover it.", "Where the asymmetry is near 1, Vzz's sign and axis say little."]}, "run_times": {"this_property": ["r²SCAN single point with electric field gradients (12 atoms, 972 k-points): 34 s on 16 vCPUs (Intel Xeon).", "r²SCAN single point with electric field gradients on a coarser k-mesh as a check (12 atoms, 432 k-points): 80 s on 4 vCPUs (Intel Xeon).", "r²SCAN single point (12 atoms, 432 k-points): 16 s on 16 vCPUs (AMD EPYC).", "Together these used 19 vCPU-minutes."]}}